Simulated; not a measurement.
{"formula": "Ba2Bi2O7", "space_group": "Imma", "property": "band gap under pressure", "method": {"name": "r²SCAN, from cells of slightly less and more volume with the shape and atoms relaxed, at 0 K", "program": "dft", "known_error": "In our tests of r²SCAN on nine mostly stiff crystals without moments, the gap's dE/d ln V was on average 1.0 eV from the measured one and its dE/dP 7 meV per GPa, though a soft crystal's error per GPa can be many times that."}, "notes": ["The remaining notes are on the crystal's structure and ground state.", "The ground state's two gaps alone don't show whether spin–orbit coupling has inverted the bands."], "caution": "Some of these results are doubtful; see the notes after them.", "structure": {"cell": {"a": 8.011, "b": 11.038, "c": 8.175}, "sites": [["Ba", "4a", 0, 0, 0], ["Ba", "4c", 0.25, 0.25, 0.25], ["Bi", "4b", 0, 0, 0.5], ["Bi", "4d", 0.25, 0.25, 0.75], ["O", "4e", 0, 0.25, 0.8512], ["O", "8h", 0, 0.0915, 0.2851], ["O", "16j", 0.204, 0.1192, 0.5673]], "relaxed_in": "r²SCAN", "starting_structure": "a guess, made by putting other elements into another crystal's structure, and relaxing or resizing it with learned potentials"}, "values": {"gap_slope_with_pressure_meV_per_GPa": 32.8, "gap_slope_with_log_volume_eV": -3.66, "least_direct_gap_slope_with_log_volume_eV": -4.42, "hydrostatic_bulk_modulus_GPa": 112}, "ground_state": {"method": "r²SCAN", "program": "dft", "energy_above_hull_meV_per_atom": 0, "band_gap_eV": 0.6, "band_gap_with_spin_orbit_eV": 0.63, "magnetic_order": "none"}, "notes_on_the_results": {"notes": ["With 2% less and more volume (steps of 0.02 in ln V), and the shape and atoms relaxed, the pressure changes by +2.34 and −2.13 GPa, which is a bulk modulus of 112 GPa. Each 1% of volume changes a by 0.31%, b by 0.34% and c by 0.35%.", "The r²SCAN gap changes by +73 meV when squeezed and by −73 meV when stretched, so dE/d ln V is −3.66 eV and dE/dP is 32.8 meV per GPa.", "The least direct gap changes by +88 meV when squeezed and by −89 meV when stretched, so its dE/d ln V is −4.42 eV and its dE/dP is 39.6 meV per GPa.", "Spin–orbit coupling may invert the bands, and these values, which leave it out, could then be far off.", "The remaining notes are on the crystal's structure and ground state.", "At its size, the gap in r²SCAN is typically 20 to 40% too narrow, by our tests, and can be under half the real one."]}, "run_times": {"this_property": ["r²SCAN relaxation in a fixed cell, 6 runs (22 atoms, 5×5×5 k-mesh): from 14 s (1 step) to 27 s (2 steps) on 16 vCPUs, summing to 1.9 min.", "r²SCAN single point with band energies, 3 runs (22 atoms, 4×4×4 k-mesh, bands at 20 k-points): 10 to 11 s each on 16 vCPUs (AMD EPYC), summing to 32 s.", "Together these used 39 vCPU-minutes."]}}